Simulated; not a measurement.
{"material": "amorphous Ti₀.₇Sc₀.₃O₁.₈₅ on In₂AsP", "family": "amorphous insulators on silicon, germanium and other cubic channels", "design": {"channel": "In2AsP", "host": "Ti", "guest": "Sc", "share": 0.3, "nitrogen": 0}, "what": "one periodic stack of amorphous Ti₀.₇Sc₀.₃O₁.₈₅ and In₂AsP(001), with two interfaces", "formula": "In48Sc16Ti37As20O110P20", "method": "A stack is periodic, with two abrupt interfaces on In₂AsP(001), and has no native oxide, interlayer, hydrogen or fixed charge. Both of the channel's faces end in In. The insulator has just enough extra anions to take the electrons of the faces' cut bonds. The channel is an unstrained, ordered cell of eight atoms, and not a random alloy. The insulator was melted and quenched between the faces by the learned potential PET-MAD, with every mass set to 25 u, under restraints that keep the channel whole, its back bonds free of anions, the anions apart and the film unpolarised. Then r²SCAN relaxed it for up to about eight steps at one k-point, with the channel's inner planes held, and lined up the two sides by the potentials at their atoms. The insulator's edges are medians over 6 cells of the glass alone, which PET-MAD quenched and r²SCAN relaxed. They are from PBE0 with 1/ε∞ of exact exchange, in one snapshot of PET-MAD's zero-point and 300 K vibrations. The channel's edges are HSE06's at r²SCAN's lattice, with the valence edge raised as spin–orbit coupling raises r²SCAN's. The code is our DFT code, but for the channel's lattice and spin–orbit shift and the glass's ε∞, which are VASP's.", "check_against_measurements": {"summary": "This method failed its check, against internal photoemission from one group on 12 channels and photoemission from seven groups on silicon. Between channels, a change in the insulator's conduction edge over the channel's valence edge was 0.68 eV off (root mean square), where 0.5 was allowed and predicting no change gives 0.70. A change of insulator was 0.69 eV off for electrons, against 0.64, and 0.87 for holes, against 0.92. Without silica, both were about twice as far off as predicting no change. Against internal photoemission, the conduction edges of insulators other than silica lay 0.5 eV too low on silicon, on average, and 0.5 eV too high on germanium. Barriers for holes were 0.7 eV too high on average, and Al₂O₃'s and HfO₂'s on silicon 0.9 to 2.3 eV too high. Nine of the alloy channels weren't compared, SiGe among them. The channel's gap, which the barrier for electrons subtracts, is unchecked, as are the density, the permittivity and the bonds.", "properties": {}}, "caveats": ["The potential feels no long-range field, and it sets where the ions near the interface end up, and so the interface's dipole. Melting eight pairs again in r²SCAN moved their mean barriers by up to 0.7 eV, and the standard errors leave that out.", "A stack has a gap if r²SCAN gives it over 0.3 eV at its one k-point. The others are averaged in, and the mean is unsound if they are the majority.", "By our own rule, a cell is partly crystallised if its cations' strongest Bragg peak is over half a perfect crystal's. Glassy ones have 0.15 to 0.4 of it, and some lie between.", "The hybrid's gaps of these glasses can miss those of real films by about 2 eV either way. Silica's is 9.9 eV against a measured 8.9 (Afanas'ev and Stesmans, 2000)."], "this_stack": {"electron_barrier_ev": 1.869, "hole_barrier_ev": 2.267, "r2scan_gap_at_one_k_point_ev": 1.571}, "mean_of_all_stacks": {"electron_barrier_ev": 1.786, "hole_barrier_ev": 2.351, "percent_with_a_gap": 100.0}, "partly_crystallised": false, "strongest_bragg_peak_of_the_cations": 0.187, "mean_atom_of_the_channel_faces": {"bonds_to_insulator_anions": 2.5, "bonds_to_insulator_cations": 0.5, "bonds_along_the_face": 0.0, "share_with_under_four_bonds": 0.0}, "largest_force_left_ev_angstrom": 0.138, "quench_ps": 14.4, "structure_from_learned_potential": {"lattice_angstrom": [[12.012, 0.0, 0.0], [0.0, 12.012, 0.0], [0.0, 0.0, 31.871]], "sites_fractional": [["In", 0.0275, 0.011, 0.4787], ["In", 0.2808, 0.2771, 0.4795], ["In", 0.016, 0.4887, 0.4729], ["In", 0.23, 0.725, 0.4635], ["In", 0.5304, 0.9952, 0.4747], ["In", 0.7448, 0.2365, 0.4645], ["In", 0.5267, 0.5109, 0.4877], ["In", 0.7502, 0.7442, 0.4597], ["P", 0.1412, 0.3744, 0.4252], ["As", 0.3821, 0.1215, 0.4326], ["P", 0.1215, 0.8754, 0.4255], ["As", 0.3908, 0.6149, 0.4279], ["P", 0.623, 0.3774, 0.4274], ["As", 0.8998, 0.1265, 0.4238], ["P", 0.6303, 0.8752, 0.4196], ["As", 0.8904, 0.6143, 0.4206], ["In", 0.0148, 0.2588, 0.3764], ["In", 0.2501, 0.0031, 0.3797], ["In", 0.0056, 0.7521, 0.3756], ["In", 0.2523, 0.5044, 0.3774], ["In", 0.504, 0.249, 0.3796], ["In", 0.7569, 0.0073, 0.3769], ["In", 0.5016, 0.7469, 0.3767], ["In", 0.745, 0.4963, 0.3776], ["P", 0.125, 0.125, 0.3298], ["As", 0.375, 0.375, 0.3298], ["P", 0.125, 0.625, 0.3298], ["As", 0.375, 0.875, 0.3298], ["P", 0.625, 0.125, 0.3298], ["As", 0.875, 0.375, 0.3298], ["P", 0.625, 0.625, 0.3298], ["As", 0.875, 0.875, 0.3298], ["In", 0.004, 0.0, 0.2827], ["In", 0.246, 0.25, 0.2827], ["In", 0.004, 0.5, 0.2827], ["In", 0.246, 0.75, 0.2827], ["In", 0.504, 0.0, 0.2827], ["In", 0.746, 0.25, 0.2827], ["In", 0.504, 0.5, 0.2827], ["In", 0.746, 0.75, 0.2827], ["P", 0.125, 0.375, 0.2355], ["As", 0.375, 0.125, 0.2355], ["P", 0.125, 0.875, 0.2355], ["As", 0.375, 0.625, 0.2355], ["P", 0.625, 0.375, 0.2355], ["As", 0.875, 0.125, 0.2355], ["P", 0.625, 0.875, 0.2355], ["As", 0.875, 0.625, 0.2355], ["In", 0.004, 0.25, 0.1884], ["In", 0.246, 0.0, 0.1884], ["In", 0.004, 0.75, 0.1884], ["In", 0.246, 0.5, 0.1884], ["In", 0.504, 0.25, 0.1884], ["In", 0.746, 0.0, 0.1884], ["In", 0.504, 0.75, 0.1884], ["In", 0.746, 0.5, 0.1884], ["P", 0.125, 0.125, 0.1413], ["As", 0.375, 0.375, 0.1413], ["P", 0.125, 0.625, 0.1413], ["As", 0.375, 0.875, 0.1413], ["P", 0.625, 0.125, 0.1413], ["As", 0.875, 0.375, 0.1413], ["P", 0.625, 0.625, 0.1413], ["As", 0.875, 0.875, 0.1413], ["In", 0.9994, 0.0031, 0.0938], ["In", 0.2493, 0.2469, 0.093], ["In", 0.0035, 0.5014, 0.0946], ["In", 0.243, 0.7513, 0.0925], ["In", 0.4963, 0.0073, 0.0926], ["In", 0.7363, 0.2588, 0.0961], ["In", 0.4938, 0.5071, 0.0936], ["In", 0.7387, 0.759, 0.0951], ["P", 0.1286, 0.3785, 0.0475], ["As", 0.3707, 0.127, 0.0407], ["P", 0.1202, 0.8784, 0.0447], ["As", 0.3638, 0.6234, 0.0421], ["P", 0.6102, 0.3741, 0.0481], ["As", 0.8544, 0.1243, 0.0519], ["P", 0.6197, 0.8826, 0.0462], ["As", 0.8724, 0.6335, 0.0505], ["In", 0.9958, 0.2484, 0.0135], ["In", 0.2299, 0.0054, 0.9946], ["In", 0.0129, 0.7373, 0.0013], ["In", 0.2521, 0.4806, 0.993], ["In", 0.5072, 0.2506, 0.9916], ["In", 0.7247, 0.0133, 0.9966], ["In", 0.4849, 0.77, 0.0006], ["In", 0.7153, 0.5294, 0.0134], ["O", 0.2049, 0.2347, 0.7083], ["Ti", 0.5433, 0.5221, 0.6853], ["O", 0.2072, 0.6033, 0.5926], ["O", 0.5258, 0.2319, 0.5908], ["Sc", 0.58, 0.057, 0.804], ["Ti", 0.842, 0.3895, 0.923], ["O", 0.7048, 0.907, 0.9356], ["O", 0.214, 0.2219, 0.6164], ["Sc", 0.6188, 0.1159, 0.9058], ["O", 0.9646, 0.6177, 0.5678], ["O", 0.8404, 0.7354, 0.5163], ["O", 0.8179, 0.594, 0.8369], ["O", 0.6648, 0.4526, 0.8051], ["O", 0.5672, 0.2894, 0.9119], ["Ti", 0.8282, 0.9125, 0.645], ["O", 0.1747, 0.4336, 0.6559], ["O", 0.6435, 0.1951, 0.8434], ["Ti", 0.3764, 0.6118, 0.792], ["O", 0.5232, 0.6343, 0.8054], ["O", 0.5118, 0.8793, 0.5206], ["O", 0.8066, 0.0484, 0.8114], ["O", 0.0843, 0.8097, 0.5592], ["Ti", 0.991, 0.0769, 0.6207], ["Ti", 0.3831, 0.9387, 0.9159], ["Ti", 0.7342, 0.3868, 0.7628], ["O", 0.9858, 0.608, 0.6663], ["Ti", 0.6143, 0.7752, 0.6773], ["O", 0.7345, 0.5881, 0.5775], ["Ti", 0.1384, 0.2759, 0.6596], ["O", 0.0966, 0.8701, 0.8311], ["O", 0.6314, 0.1391, 0.9696], ["Sc", 0.758, 0.3509, 0.6555], ["O", 0.0874, 0.1648, 0.8956], ["O", 0.0548, 0.3851, 0.8472], ["O", 0.0982, 0.5982, 0.9809], ["O", 0.2897, 0.9284, 0.8622], ["Ti", 0.5352, 0.245, 0.7118], ["O", 0.874, 0.4294, 0.6176], ["O", 0.2198, 0.2739, 0.7912], ["O", 0.6062, 0.6431, 0.981], ["O", 0.3131, 0.871, 0.6798], ["O", 0.2811, 0.6713, 0.8302], ["O", 0.4592, 0.9266, 0.7986], ["Ti", 0.9462, 0.5056, 0.8432], ["O", 0.0712, 0.1195, 0.978], ["Ti", 0.1093, 0.5517, 0.6848], ["O", 0.8886, 0.4524, 0.5174], ["O", 0.6422, 0.4708, 0.644], ["O", 0.0093, 0.2041, 0.6579], ["O", 0.5752, 0.1052, 0.7385], ["O", 0.4628, 0.0604, 0.9141], ["O", 0.941, 0.4959, 0.9053], ["O", 0.0054, 0.9759, 0.9027], ["Ti", 0.4244, 0.7743, 0.5429], ["O", 0.4166, 0.253, 0.6799], ["O", 0.3774, 0.3492, 0.9691], ["Sc", 0.0973, 0.5753, 0.9204], ["O", 0.3561, 0.8109, 0.5914], ["O", 0.5429, 0.877, 0.7089], ["O", 0.6665, 0.0495, 0.5723], ["Sc", 0.5666, 0.5411, 0.5886], ["O", 0.6773, 0.0812, 0.4889], ["O", 0.7502, 0.8386, 0.6899], ["O", 0.8414, 0.3956, 0.7122], ["O", 0.8986, 0.8359, 0.7829], ["O", 0.2536, 0.0032, 0.7631], ["O", 0.5691, 0.8173, 0.6275], ["Ti", 0.8039, 0.5848, 0.5284], ["Ti", 0.3286, 0.0017, 0.8113], ["O", 0.4035, 0.3842, 0.4999], ["O", 0.8803, 0.0084, 0.964], ["Sc", 0.5443, 0.7984, 0.7728], ["O", 0.1568, 0.0459, 0.5225], ["O", 0.4157, 0.1318, 0.8202], ["O", 0.6459, 0.2273, 0.6717], ["O", 0.3772, 0.7282, 0.7518], ["Ti", 0.1604, 0.1785, 0.5574], ["Ti", 0.888, 0.1265, 0.7668], ["O", 0.8531, 0.7806, 0.6143], ["O", 0.1278, 0.7988, 0.7427], ["O", 0.8727, 0.9943, 0.5908], ["Ti", 0.6073, 0.3446, 0.8621], ["O", 0.9551, 0.1929, 0.8268], ["Ti", 0.7812, 0.8869, 0.813], ["Sc", 0.369, 0.3975, 0.9095], ["Ti", 0.6691, 0.6042, 0.837], ["O", 0.4604, 0.372, 0.8463], ["O", 0.8199, 0.2116, 0.5239], ["O", 0.5056, 0.0654, 0.642], ["O", 0.009, 0.1988, 0.5762], ["O", 0.8943, 0.4395, 0.7896], ["O", 0.6683, 0.9277, 0.7699], ["O", 0.4853, 0.6327, 0.5397], ["O", 0.0867, 0.47, 0.7326], ["Sc", 0.4278, 0.9145, 0.6353], ["O", 0.2313, 0.6462, 0.6836], ["O", 0.3757, 0.8871, 0.9725], ["O", 0.6693, 0.7718, 0.8202], ["Ti", 0.6378, 0.8461, 0.8883], ["Sc", 0.876, 0.5985, 0.6197], ["O", 0.9258, 0.7751, 0.9469], ["O", 0.7323, 0.4671, 0.9515], ["O", 0.1254, 0.6121, 0.5], ["Ti", 0.0416, 0.8831, 0.777], ["Ti", 0.6338, 0.1362, 0.6197], ["O", 0.1122, 0.0165, 0.6023], ["O", 0.2716, 0.2954, 0.8679], ["O", 0.0511, 0.6142, 0.8457], ["Ti", 0.1316, 0.2576, 0.8491], ["O", 0.6897, 0.592, 0.489], ["O", 0.7706, 0.2354, 0.6079], ["Ti", 0.1095, 0.6563, 0.557], ["O", 0.4818, 0.6094, 0.6401], ["Sc", 0.3154, 0.3631, 0.7284], ["O", 0.9187, 0.2776, 0.9516], ["Sc", 0.8829, 0.3125, 0.5712], ["Ti", 0.8187, 0.1849, 0.8475], ["Ti", 0.2636, 0.7751, 0.7151], ["O", 0.4346, 0.2861, 0.7618], ["O", 0.0187, 0.0289, 0.7629], ["O", 0.5813, 0.42, 0.5433], ["O", 0.7125, 0.021, 0.6556], ["O", 0.6425, 0.4909, 0.8784], ["Ti", 0.7776, 0.0673, 0.5362], ["O", 0.2897, 0.8037, 0.5164], ["Ti", 0.873, 0.8942, 0.9222], ["Sc", 0.2235, 0.9208, 0.5671], ["O", 0.6506, 0.685, 0.8919], ["Sc", 0.1529, 0.1398, 0.7596], ["O", 0.8057, 0.0637, 0.7276], ["O", 0.408, 0.439, 0.5942], ["O", 0.6121, 0.3905, 0.7229], ["Sc", 0.3823, 0.1659, 0.6169], ["O", 0.4924, 0.835, 0.9021], ["O", 0.9989, 0.2365, 0.7481], ["O", 0.8185, 0.1224, 0.8983], ["Ti", 0.6008, 0.5724, 0.9277], ["O", 0.1368, 0.2773, 0.5171], ["O", 0.4616, 0.5367, 0.9218], ["O", 0.8848, 0.962, 0.5129], ["O", 0.8176, 0.858, 0.8688], ["O", 0.7948, 0.3368, 0.8728], ["Sc", 0.9166, 0.838, 0.5594], ["O", 0.3974, 0.474, 0.6914], ["O", 0.3302, 0.2254, 0.5515], ["O", 0.1792, 0.0946, 0.8307], ["Ti", 0.1466, 0.0109, 0.8794], ["Ti", 0.1552, 0.7315, 0.8507], ["O", 0.5965, 0.6463, 0.7126], ["O", 0.6291, 0.9788, 0.8578], ["Ti", 0.9725, 0.1166, 0.934], ["O", 0.2297, 0.0047, 0.9289], ["O", 0.9508, 0.9739, 0.6639], ["Ti", 0.3663, 0.2786, 0.8151], ["O", 0.328, 0.4806, 0.7753], ["Ti", 0.9664, 0.3835, 0.7448], ["O", 0.2255, 0.475, 0.9274], ["O", 0.3321, 0.019, 0.5967], ["Ti", 0.4501, 0.3369, 0.556], ["Sc", 0.3253, 0.5415, 0.6346], ["O", 0.1606, 0.7266, 0.9048], ["Ti", 0.6698, 0.999, 0.7131], ["O", 0.7741, 0.2487, 0.7773]]}, "structure_after_r2scan": {"lattice_angstrom": [[12.012, 0.0, 0.0], [0.0, 12.012, 0.0], [0.0, 0.0, 31.871]], "sites_fractional": [["In", 0.021, 0.0103, 0.4783], ["In", 0.274, 0.2763, 0.4776], ["In", 0.0124, 0.4822, 0.4735], ["In", 0.2236, 0.7243, 0.4621], ["In", 0.526, 0.9917, 0.4745], ["In", 0.7409, 0.2364, 0.4642], ["In", 0.5216, 0.5076, 0.4865], ["In", 0.7475, 0.7414, 0.4601], ["P", 0.1383, 0.3741, 0.4239], ["As", 0.3787, 0.1188, 0.4326], ["P", 0.1161, 0.8753, 0.4248], ["As", 0.3876, 0.616, 0.4279], ["P", 0.6204, 0.3766, 0.427], ["As", 0.8959, 0.1273, 0.4239], ["P", 0.6289, 0.8738, 0.4199], ["As", 0.8889, 0.6124, 0.4217], ["In", 0.0125, 0.2569, 0.3759], ["In", 0.2481, 0.0013, 0.3796], ["In", 0.0023, 0.749, 0.3755], ["In", 0.2518, 0.5048, 0.3771], ["In", 0.5014, 0.2465, 0.3798], ["In", 0.7555, 0.0057, 0.3771], ["In", 0.5004, 0.7462, 0.3767], ["In", 0.7444, 0.4959, 0.3779], ["P", 0.125, 0.125, 0.3298], ["As", 0.375, 0.375, 0.3298], ["P", 0.125, 0.625, 0.3298], ["As", 0.375, 0.875, 0.3298], ["P", 0.625, 0.125, 0.3298], ["As", 0.875, 0.375, 0.3298], ["P", 0.625, 0.625, 0.3298], ["As", 0.875, 0.875, 0.3298], ["In", 0.004, 0.0, 0.2827], ["In", 0.246, 0.25, 0.2827], ["In", 0.004, 0.5, 0.2827], ["In", 0.246, 0.75, 0.2827], ["In", 0.504, 0.0, 0.2827], ["In", 0.746, 0.25, 0.2827], ["In", 0.504, 0.5, 0.2827], ["In", 0.746, 0.75, 0.2827], ["P", 0.125, 0.375, 0.2355], ["As", 0.375, 0.125, 0.2355], ["P", 0.125, 0.875, 0.2355], ["As", 0.375, 0.625, 0.2355], ["P", 0.625, 0.375, 0.2355], ["As", 0.875, 0.125, 0.2355], ["P", 0.625, 0.875, 0.2355], ["As", 0.875, 0.625, 0.2355], ["In", 0.004, 0.25, 0.1884], ["In", 0.246, 0.0, 0.1884], ["In", 0.004, 0.75, 0.1884], ["In", 0.246, 0.5, 0.1884], ["In", 0.504, 0.25, 0.1884], ["In", 0.746, 0.0, 0.1884], ["In", 0.504, 0.75, 0.1884], ["In", 0.746, 0.5, 0.1884], ["P", 0.125, 0.125, 0.1413], ["As", 0.375, 0.375, 0.1413], ["P", 0.125, 0.625, 0.1413], ["As", 0.375, 0.875, 0.1413], ["P", 0.625, 0.125, 0.1413], ["As", 0.875, 0.375, 0.1413], ["P", 0.625, 0.625, 0.1413], ["As", 0.875, 0.875, 0.1413], ["In", 0.9998, 0.0028, 0.0947], ["In", 0.25, 0.2472, 0.0932], ["In", 0.0016, 0.5036, 0.0946], ["In", 0.2453, 0.7503, 0.0912], ["In", 0.4968, 0.0053, 0.0916], ["In", 0.7336, 0.2618, 0.0964], ["In", 0.4932, 0.5089, 0.0925], ["In", 0.7383, 0.7577, 0.0944], ["P", 0.1313, 0.383, 0.0487], ["As", 0.3723, 0.13, 0.0411], ["P", 0.1173, 0.8788, 0.0458], ["As", 0.3726, 0.6313, 0.0395], ["P", 0.6105, 0.3764, 0.0466], ["As", 0.8585, 0.1294, 0.0542], ["P", 0.6185, 0.8785, 0.0447], ["As", 0.8698, 0.6316, 0.0489], ["In", 0.9991, 0.2524, 0.0153], ["In", 0.2275, 0.0088, 0.9974], ["In", 0.0112, 0.7389, 0.0014], ["In", 0.2557, 0.4854, 0.9947], ["In", 0.5075, 0.2532, 0.9905], ["In", 0.7328, 0.0159, 0.0012], ["In", 0.4899, 0.7751, 0.991], ["In", 0.7116, 0.5319, 0.0097], ["O", 0.2, 0.2437, 0.7085], ["Ti", 0.5272, 0.518, 0.6816], ["O", 0.2003, 0.6063, 0.5902], ["O", 0.5217, 0.2247, 0.5886], ["Sc", 0.5778, 0.0554, 0.8063], ["Ti", 0.8495, 0.3906, 0.9239], ["O", 0.7074, 0.9209, 0.9384], ["O", 0.21, 0.2147, 0.6149], ["Sc", 0.6211, 0.1002, 0.911], ["O", 0.9591, 0.6133, 0.5681], ["O", 0.834, 0.7347, 0.5177], ["O", 0.8337, 0.5927, 0.8436], ["O", 0.694, 0.4995, 0.7881], ["O", 0.5585, 0.2881, 0.9194], ["Ti", 0.8276, 0.9138, 0.6469], ["O", 0.1597, 0.4336, 0.6479], ["O", 0.6407, 0.1848, 0.8507], ["Ti", 0.3767, 0.6175, 0.7941], ["O", 0.519, 0.6447, 0.8072], ["O", 0.5057, 0.8742, 0.5199], ["O", 0.801, 0.0508, 0.8141], ["O", 0.0753, 0.8082, 0.5574], ["Ti", 0.988, 0.0764, 0.6204], ["Ti", 0.3784, 0.938, 0.9197], ["Ti", 0.717, 0.3843, 0.7551], ["O", 0.971, 0.5993, 0.6691], ["Ti", 0.6197, 0.7753, 0.68], ["O", 0.7279, 0.5859, 0.5775], ["Ti", 0.1369, 0.2758, 0.6577], ["O", 0.1031, 0.8796, 0.8343], ["O", 0.6319, 0.1345, 0.9729], ["Sc", 0.7502, 0.3467, 0.6534], ["O", 0.0862, 0.1645, 0.8976], ["O", 0.0623, 0.386, 0.855], ["O", 0.1021, 0.6023, 0.9827], ["O", 0.2952, 0.9237, 0.8652], ["Ti", 0.5166, 0.2359, 0.7091], ["O", 0.864, 0.4284, 0.6171], ["O", 0.2108, 0.2754, 0.7935], ["O", 0.6121, 0.6431, 0.9745], ["O", 0.3144, 0.8649, 0.6793], ["O", 0.2912, 0.6842, 0.8336], ["O", 0.4561, 0.9263, 0.7993], ["Ti", 0.9646, 0.5152, 0.8459], ["O", 0.0744, 0.1221, 0.9808], ["Ti", 0.102, 0.5471, 0.6808], ["O", 0.8839, 0.4495, 0.518], ["O", 0.6288, 0.4625, 0.6424], ["O", 0.0073, 0.207, 0.6579], ["O", 0.569, 0.1042, 0.7398], ["O", 0.46, 0.0577, 0.9177], ["O", 0.9503, 0.496, 0.9084], ["O", 0.0058, 0.9763, 0.904], ["Ti", 0.4158, 0.7681, 0.5402], ["O", 0.4077, 0.2344, 0.674], ["O", 0.373, 0.352, 0.9714], ["Sc", 0.1053, 0.5823, 0.9219], ["O", 0.3552, 0.8017, 0.5897], ["O", 0.546, 0.8745, 0.7123], ["O", 0.6646, 0.0433, 0.5725], ["Sc", 0.5604, 0.5349, 0.5866], ["O", 0.6702, 0.0826, 0.4888], ["O", 0.7546, 0.842, 0.6934], ["O", 0.8293, 0.3981, 0.7136], ["O", 0.9112, 0.8439, 0.7858], ["O", 0.246, 0.0077, 0.766], ["O", 0.5696, 0.8092, 0.6304], ["Ti", 0.799, 0.5827, 0.5283], ["Ti", 0.3264, 0.0027, 0.813], ["O", 0.3998, 0.3789, 0.498], ["O", 0.8873, 0.0055, 0.9669], ["Sc", 0.544, 0.8002, 0.773], ["O", 0.1501, 0.0468, 0.5221], ["O", 0.4158, 0.1317, 0.8198], ["O", 0.636, 0.2244, 0.671], ["O", 0.373, 0.7237, 0.7507], ["Ti", 0.1559, 0.1809, 0.5551], ["Ti", 0.8842, 0.1345, 0.7703], ["O", 0.8501, 0.7802, 0.6158], ["O", 0.1328, 0.8059, 0.7445], ["O", 0.8695, 0.9945, 0.5926], ["Ti", 0.6081, 0.3335, 0.8702], ["O", 0.9521, 0.195, 0.8287], ["Ti", 0.7848, 0.8821, 0.8125], ["Sc", 0.3683, 0.3951, 0.9113], ["Ti", 0.6869, 0.606, 0.8303], ["O", 0.4721, 0.357, 0.8451], ["O", 0.8131, 0.2127, 0.5239], ["O", 0.503, 0.0552, 0.6386], ["O", 0.005, 0.1979, 0.5758], ["O", 0.9364, 0.4545, 0.7921], ["O", 0.6663, 0.9332, 0.7735], ["O", 0.4776, 0.6265, 0.5382], ["O", 0.0986, 0.4569, 0.7278], ["Sc", 0.4251, 0.9047, 0.633], ["O", 0.221, 0.6434, 0.6818], ["O", 0.3592, 0.8934, 0.9764], ["O", 0.6953, 0.7537, 0.8063], ["Ti", 0.6368, 0.8459, 0.8957], ["Sc", 0.8684, 0.5984, 0.6196], ["O", 0.925, 0.778, 0.9463], ["O", 0.7336, 0.4676, 0.9479], ["O", 0.1194, 0.6108, 0.4983], ["Ti", 0.0526, 0.8944, 0.7793], ["Ti", 0.6281, 0.1315, 0.6192], ["O", 0.1049, 0.0086, 0.6024], ["O", 0.2773, 0.296, 0.8686], ["O", 0.0691, 0.6247, 0.8527], ["Ti", 0.1346, 0.259, 0.8517], ["O", 0.6845, 0.5903, 0.4894], ["O", 0.7666, 0.232, 0.6075], ["Ti", 0.1008, 0.6558, 0.5546], ["O", 0.4662, 0.598, 0.6364], ["Sc", 0.2928, 0.3806, 0.7336], ["O", 0.9193, 0.2762, 0.954], ["Sc", 0.8788, 0.3121, 0.5705], ["Ti", 0.8177, 0.181, 0.8511], ["Ti", 0.2604, 0.7695, 0.7139], ["O", 0.4146, 0.2825, 0.7585], ["O", 0.0169, 0.0386, 0.7658], ["O", 0.5765, 0.4145, 0.542], ["O", 0.709, 0.0197, 0.6577], ["O", 0.6428, 0.4871, 0.87], ["Ti", 0.7708, 0.0675, 0.5351], ["O", 0.2795, 0.8037, 0.5153], ["Ti", 0.8751, 0.8991, 0.9223], ["Sc", 0.2157, 0.9175, 0.5654], ["O", 0.6456, 0.6898, 0.8856], ["Sc", 0.15, 0.148, 0.7581], ["O", 0.8008, 0.0723, 0.7308], ["O", 0.3968, 0.4281, 0.5915], ["O", 0.5905, 0.3833, 0.7217], ["Sc", 0.3775, 0.1572, 0.6142], ["O", 0.4995, 0.8275, 0.9226], ["O", 0.9927, 0.2437, 0.7495], ["O", 0.8214, 0.1156, 0.9015], ["Ti", 0.606, 0.5708, 0.9208], ["O", 0.1308, 0.2837, 0.5163], ["O", 0.4679, 0.531, 0.9186], ["O", 0.8795, 0.9631, 0.5135], ["O", 0.8053, 0.8582, 0.8701], ["O", 0.7892, 0.3303, 0.8771], ["Sc", 0.9091, 0.8396, 0.5602], ["O", 0.3802, 0.4672, 0.6905], ["O", 0.3244, 0.2184, 0.5491], ["O", 0.1882, 0.0953, 0.8353], ["Ti", 0.1483, 0.0123, 0.8815], ["Ti", 0.17, 0.7463, 0.8563], ["O", 0.5893, 0.6395, 0.7076], ["O", 0.6105, 0.964, 0.8617], ["Ti", 0.9743, 0.1172, 0.9371], ["O", 0.2302, 0.0099, 0.9308], ["O", 0.9485, 0.9785, 0.6658], ["Ti", 0.3662, 0.2788, 0.8144], ["O", 0.3278, 0.4794, 0.783], ["Ti", 0.9657, 0.3902, 0.7444], ["O", 0.2314, 0.4808, 0.9287], ["O", 0.3251, 0.0091, 0.5959], ["Ti", 0.4457, 0.3295, 0.5536], ["Sc", 0.3128, 0.5324, 0.6301], ["O", 0.1755, 0.7373, 0.9103], ["Ti", 0.6697, 0.0017, 0.7152], ["O", 0.77, 0.26, 0.7815]]}, "definitions": "The barrier for holes is the channel's valence edge less the insulator's, and that for electrons is the insulator's conduction edge less the channel's. By our own rule, the glass's valence edge passes over one filled level for every 20 anions, which in oxides usually puts it 0.2 to 0.7 eV under the highest, and with nitrogen can put it further. Its conduction edge passes over up to as many empty levels that are spread over fewer than ten atoms.", "run_times": ["r²SCAN and HSE06 on the channel's crystal in our DFT code (8 atoms): 118 s on 16 vCPUs (AMD EPYC).", "melt, quench and vibrations of the glass with PET-MAD, 6 runs (114 atoms): 959 to 2,454 s each on 4 vCPUs (AMD EPYC, Intel Xeon).", "r²SCAN relaxation of the glass in our DFT code, 6 runs (114 atoms): 148 to 847 s each on 16 vCPUs (AMD EPYC).", "levels of the glass in our DFT code, once with HSE06 and twice with dielectric-dependent PBE0, 6 runs (114 atoms): 301 to 576 s each on 16 vCPUs (AMD EPYC, Intel Xeon).", "melt and quench of the insulator on the channel with PET-MAD, 10 runs (251 atoms): 640 to 1,370 s each on 16 vCPUs (AMD EPYC, Intel Xeon).", "r²SCAN relaxation of the stack in our DFT code, 10 runs (251 atoms): 369 to 753 s each on 16 vCPUs (AMD EPYC, Intel Xeon)."]}